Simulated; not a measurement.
{"formula": "Ti2Rh3", "space_group": "I4/mmm", "property": "plasma frequency and Fermi velocity", "method": {"name": "r²SCAN", "program": "The DFT code and BoltzTraP2 26.3.1", "known_error": "In our tests on 28 metals, its plasma frequencies missed the measured ones by 13% in the median and were mostly too high, most of all in the magnets Fe and FeSn, at 1.7 and 2.6 times the measured."}, "notes": ["BoltzTraP2 interpolated the bands from 4645 irreducible k-points. The sums over the Fermi surface are at 300 K, without spin–orbit coupling. The plasma frequency is Drude's, unscreened. All electrons are taken to have one mean free path λ, which isn't calculated. Correlations that make electrons heavier are left out."], "structure": {"cell": {"a": 3.114, "c": 15.12}, "sites": [["Ti", "4e", 0, 0, 0.3931], ["Rh", "2a", 0, 0, 0], ["Rh", "4e", 0, 0, 0.1876]], "relaxed_in": "r²SCAN", "starting_structure": "a calculated one from the Alexandria database"}, "values": {"plasma_frequency_eV": 3.79, "rms_fermi_velocity_1e5_m_per_s": 3.21, "resistivity_times_mean_free_path_1e-16_ohm_m2": 12.4, "lowest_plasma_frequency_eV": 3.76, "highest_plasma_frequency_eV": 3.8, "resistivity_times_mean_free_path_along_best_axis_1e-16_ohm_m2": 12.1, "resistivity_times_mean_free_path_along_worst_axis_1e-16_ohm_m2": 12.9}, "ground_state": {"method": "r²SCAN", "program": "dft", "energy_above_hull_meV_per_atom": 81, "magnetic_order": "none"}, "notes_on_the_results": {"notes": ["The plasma frequency is 3.80 eV in the ab plane and 3.76 along c, with a root mean square of 3.79. On their own k-mesh, these sums have 0.78 states per eV and atom at the Fermi level.", "The resistivity times λ is 12.1 × 10⁻¹⁶ Ω m² in the ab plane and 12.9 along c, with a harmonic mean of 12.4."]}, "run_times": {"this_property": ["r²SCAN single point with band energies, 6 runs (5 atoms, 675 k-points): from 10 s (bands at 108 k-points) to 33 s (bands at 320 k-points) on 4 vCPUs, summing to 1.9 min.", "r²SCAN single point with band energies, 5 runs (5 atoms, 675 k-points): from 8 s (bands at 641 k-points) to 14 s (bands at 1,548 k-points) on 16 vCPUs (AMD EPYC), summing to 52 s.", "BoltzTraP2, band interpolation and Boltzmann transport, 4 runs (5 atoms, 7 bands): from 8 s (108 irreducible k-points) to 31 s (1,624 irreducible k-points) on 4 vCPUs (AMD EPYC), summing to 61 s.", "BoltzTraP2, band interpolation and Boltzmann transport (5 atoms, 7 bands, 4,645 irreducible k-points): 99 s on 32 vCPUs (Intel Xeon).", "Together these used 78 vCPU-minutes."]}}